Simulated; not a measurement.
{"formula": "CaVO3", "space_group": "P-1", "property": "Bader charges", "method": {"name": "r²SCAN+U (U = 1 eV on V), with Bader's analysis of the density", "program": "our DFT code", "known_error": "In our tests on over 100 crystals, our DFT code's and VASP's mean charges of an element differed by 0.01 e in the median, and by about 0.3 e at most, in perchlorates, where our DFT code's match a calculation with all the electrons."}, "notes": ["Sites are numbered by element in the order of the structure's list, and are given only where an element's atoms differ by 0.05 e or more.", "A Bader charge is not an oxidation state: in a salt it's usually smaller, and in an alloy it also counts how the atoms share the space.", "Our own script averages the atoms' charges, and gives any maximum of the density on a bond between two like atoms of a non-metal or metalloid to those atoms.", "The remaining notes are on the crystal's structure and ground state.", "r²SCAN+U can choose the wrong magnetic order, or give one to a crystal that really has none.", "A U can give moments to a compound with one d electron that really has none, as it does the metal SrVO₃, and VO₂, whose ions really pair."], "caution": "The crystal's structure or ground state is in some doubt; see the notes after the results.", "values": {"mean_charges_e": {"Ca": 1.59, "V": 2.19, "O": -1.26}, "charges_of_unlike_sites_e": {"O1": -1.23, "O2": -1.26, "O3": -1.29}, "mean_basin_volumes_Å3": {"Ca": 11.6, "V": 7.1, "O": 13.6}}, "structure": {"cell": {"a": 5.181, "b": 5.254, "c": 5.745, "alpha": 62.97, "beta": 65.97, "gamma": 61.8}, "sites": [["Ca", "2i", 0.1436, 0.1322, 0.0939], ["V", "2i", 0.3544, 0.3322, 0.4599], ["O", "2i", 0.0826, 0.4678, 0.2763], ["O", "2i", 0.3088, 0.9367, 0.7155], ["O", "2i", 0.4925, 0.6859, 0.274]], "relaxed_in": "r²SCAN+U (U = 1 eV on V)", "starting_structure": "a calculated one from the Alexandria database"}, "ground_state": {"method": "r²SCAN+U", "program": "our DFT code", "energy_above_hull_meV_per_atom": 65, "magnetic_order": "ferromagnetic", "kind_of_order_is_decided_in_this_method": false}, "notes_on_the_results": {"notes": ["The remaining notes are on the crystal's structure and ground state.", "The crystal lies 65 meV per atom above another structure of this formula, one from the Materials Project in space group P2_1/c.", "The magnetic order is undecided, since the lowest states are too close to rank with confidence.", "The gap depends on the order: in r²SCAN+U and on the same k-points, another state, with opposed spins and no net moment, has a gap that is 0.12 eV wider."]}, "run_times": {"this_property": ["Our DFT code, r²SCAN+U single point with Bader charges (10 atoms, 392 k-points, spin-polarised): 30 s on 16 vCPUs (AMD EPYC)."]}}